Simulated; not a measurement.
{"formula": "Cs2CdZrS4", "space_group": "Fddd", "property": "orbital make-up of the electronic states", "method": {"name": "r²SCAN+rVV10, with Löwdin's projections of the states", "program": "our DFT code", "known_error": "In our tests on 61 crystals, our DFT code and VASP agreed within 0.05 eV on a centre and 1 point on a share nine times in ten, but another choice of orbitals often changes a share by 10 to 60% of itself, and typically moves a centre by 0.1 eV, or by 0.3 for an early metal's d and 0.7 for a metal's p."}, "notes": ["Our DFT code projects the states on free atoms' orbitals, made orthogonal by Löwdin's method, and our own script averages over energy, so counts and shares are approximate.", "A shell's centre is the mean energy of the middle 80% of its filled states, over all its element's atoms, and its marks are the means around their 10% and 90% points. Its count includes its share of the bonds, so a formally empty shell has one too.", "In our tests against measurement (in arXiv:1505.05245 and arXiv:2007.11150), r²SCAN put the d states of Zn and Cd 1.6 to 3.2 eV too high.", "Energies are from the valence-band top, and states are counted down to −17 eV. A shell may have gaps between its marks, so its centre is a mean and needn't be a level. Weight in a distant band can pull a mark far out, and the centre too.", "The shares of the highest filled and the lowest empty state are means over any states that are degenerate with them. Those within 0.3 eV can differ, since a flatter band nearby can outweigh that state.", "The empty d shell of Cs isn't projected on, so the other atoms' shares take in part of that weight.", "These states are calculated without spin–orbit coupling, which would split Cs 5p.", "The remaining notes are on the crystal's structure and ground state.", "The gap in r²SCAN+rVV10 is typically 20 to 30% too narrow, by our tests."], "caution": "Some of these results are doubtful; see the notes after them.", "values": {"filled_shells": {"Cs 5p": {"electrons_per_atom": 6.0, "centre_eV": -7.3, "lower_mark_eV": -7.6, "upper_mark_eV": -7.1}, "Cd 4d": {"electrons_per_atom": 10.0, "centre_eV": -7.39, "lower_mark_eV": -7.7, "upper_mark_eV": -7.1}, "Zr 4d": {"electrons_per_atom": 2.9, "centre_eV": null, "lower_mark_eV": null, "upper_mark_eV": -1.0}, "S 3p": {"electrons_per_atom": 4.9, "centre_eV": -1.11, "lower_mark_eV": -2.5, "upper_mark_eV": -0.2}}, "shares_within_0.3_eV_of_the_valence_band_top_percent": {"S 3p": 95, "Cd 4d": 2, "Zr 4d": 1, "the rest": 3}, "shares_within_0.3_eV_of_the_conduction_band_bottom_percent": {"Zr 4d": 46, "S 3p": 11, "Cd 4d": 1, "the rest": 43}, "shares_of_the_highest_filled_state_percent": {"S 3p": 95, "Cd 4d": 2, "the rest": 3}, "shares_of_the_lowest_empty_state_percent": {"Zr 4d": 10, "S 3p": 4, "the rest": 86}}, "structure": {"origin_choice": 2, "cell": {"a": 6.179, "b": 14.11, "c": 24.697}, "sites": [["Cs", "16g", 0.125, 0.125, 0.4462], ["Cd", "8a", 0.125, 0.125, 0.125], ["Zr", "8b", 0.125, 0.125, 0.625], ["S", "32h", 0.1069, 0.276, 0.9294]], "relaxed_in": "r²SCAN+rVV10", "starting_structure": "a calculated one from the Alexandria database"}, "ground_state": {"method": "r²SCAN+rVV10", "program": "our DFT code", "energy_above_hull_meV_per_atom": 77, "magnetic_order": "none"}, "notes_on_the_results": {"notes": ["Part of Zr 4d lies far down, among the s bands, which pull its lower mark down to −8.6 eV, and can pull its centre too, which comes out at −1.97 eV, so neither is given as a value.", "The highest energy at which Cs 5p holds most of the states is −7.04 eV, and the next band begins 3.45 eV above that.", "The rest of the states lies in shells that aren't named, such as most elements' outer s, or in no orbital, as between the atoms. At the conduction-band bottom it is so large that the named shells are a poor description. Most metals' empty p shells aren't projected on, so their neighbours' counts and shares take in part of that weight."]}, "run_times": {"this_property": ["Our DFT code, r²SCAN+rVV10 single point with density of states (16 atoms, 5×5×5 k-mesh, 10×10×10 k-mesh for the density of states): 77 s on 16 vCPUs (Intel Xeon)."]}}